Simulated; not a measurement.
{"formula": "Y4Ru3Pt", "space_group": "Pmmm", "property": "optical response and colour of a metal", "method": {"name": "r²SCAN", "program": "dft", "known_error": "In our tests on 21 metals, its reflectance near 633 nm missed the measured one by 4 percentage points in the median, but by 19 to 28 in copper, TiN and AuAl₂, and in an earlier test by 38 in VN."}, "notes": ["The spectrum is that of independent particles, without local fields or spin–orbit coupling. The free electrons' damping isn't calculated, but taken as 0.1 eV. The transitions between bands are smeared by 0.1 eV, and their lifetimes, which would smooth peaks and dips, are left out.", "A reflectance is a flat surface's at normal incidence, and the colour is that of its mirror reflection in daylight. They and ε are means over polarisations. The film is free-standing and has that mean ε, and the sunlight is AM1.5G. The sphere is far smaller than the wavelength, and a value for a range is a mean over photon energy. The dip is the lowest clear local minimum from 390 to 750 nm, and its place is only rough.", "The lowest plasmon is taken as the first energy at which ε₁ rises through zero with an ε₂ under 2, or under 5 if that zero is sharp. The strongest peak of energy loss can lie far higher. Over 8 eV ε₁ often grazes zero, so the plasmon can be many eV wide, and another zero could have counted. Its energy hasn't been tested against measurement."], "values": {"unscreened_plasma_energy_of_free_electrons_eV": 5.6, "least_unscreened_plasma_energy_over_polarisations_eV": 5.1, "polarisation_of_plasmon_and_onset": "along b", "lowest_plasmon_eV": 11.45, "interband_onset_eV": null, "reflectance_percent": {"450 nm": 38, "550 nm": 45, "633 nm": 54, "650 nm": 56}, "permittivity_at_633_nm": {"ε1": -4.0, "ε2": 12}, "dip_in_reflectance": {"wavelength_nm": 420, "reflectance_percent": 36}, "interband_ε2": {"0.5 eV": 39, "0.75 eV": 27, "1 eV": 25, "1.25 eV": 21, "1.5 eV": 17, "2 eV": 12, "3 eV": 9.8, "5 eV": 9.2}, "plasmonic_quality_−ε1/ε2_at_633_nm": 0.33, "colour_CIELAB": {"L*": 74, "a*": 3, "b*": 9, "C*": 10}, "sunlight_absorbed_by_an_opaque_piece_percent": 41, "daylight_through_a_10_nm_film_percent": 37, "width_of_hyperbolic_range_eV": 0.0, "absorption_of_a_small_sphere_in_water_um2_per_um3": {"400 to 700 nm": 20, "700 to 1350 nm": 6.4}, "mean_interband_ε2_from_800_to_2500_nm": 24}, "structure": {"cell": {"a": 3.438, "b": 4.825, "c": 9.585}, "sites": [["Y", "1a", 0, 0, 0], ["Y", "1c", 0, 0, 0.5], ["Y", "2r", 0, 0.5, 0.244], ["Ru", "1f", 0.5, 0.5, 0], ["Ru", "2s", 0.5, 0, 0.2518], ["Pt", "1h", 0.5, 0.5, 0.5]], "relaxed_in": "r²SCAN", "starting_structure": "a guess, made by putting other elements into another crystal's structure, and relaxing or resizing it with learned potentials"}, "ground_state": {"method": "r²SCAN", "program": "dft", "energy_above_hull_meV_per_atom": 15, "magnetic_order": "none"}, "notes_on_the_results": {"notes": ["The free electrons' plasma energy is 5.60 eV (5.1 along a, 6.1 along b and 5.6 along c). The plasmon is given for light polarised along b, where the crystal conducts best. That polarisation's ε₁ first rises through zero at 2.28 eV, but with an ε₂ of 9.6 that is too damped to count as a plasmon. The lowest zero that is sharp, or has little loss, is the plasmon at 11.45 eV.", "Up to 8 eV, the mean ε₂ of the transitions between bands has local peaks of 14 at 4.2 eV and 8.8 at 6.4 eV. For light polarised along b, the ε₂ of the transitions between bands is already over 1 at 0.3 eV, the lowest energy that is looked at, so no onset is given. A clear window, in which it stays under 1 just above the plasmon, is looked for only where the plasmon lies under 5 eV.", "At 633 nm, depending on the polarisation, it reflects 54% along a, 52% along b and 56% along c, a contrast of 4 points.", "The absorption of a small sphere of it in water has no strong, clear peak between 0.5 and 5 eV, but rises to 58 μm² per μm³ by 5 eV. The sphere's plasmon needs ε₁ near −3.5 and a small ε₂.", "From 2.29 eV to 2.66 eV, ε₁ is negative for one polarisation and positive for another. But to count as hyperbolic it has to be larger in size than ε₂ in both, and no such range is 0.05 eV wide. Within that stretch it comes nearest at 2.36 eV, where ε is −0.42 + 13i along a, 0.64 + 9.6i along b and −0.63 + 9.8i along c."]}, "run_times": {"this_property": ["r²SCAN single point with independent-particle optics (8 atoms, 378 k-points, 189-point k-mesh for the optics, 144 bands, k·p interpolation between the k-points): 3.0 min on 4 vCPUs (Intel Xeon)."]}}